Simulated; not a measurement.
{"formula": "FeNi4", "space_group": "I4/m", "property": "surface energy and work function", "of": {"face": "(1 0 1)", "termination": "half a plane of Fe, with Ni at 0.59 Å beneath it as cut"}, "method": {"name": "r²SCAN on a slab", "program": "dft", "known_error": "In our r²SCAN tests on four faces of Fe and Ni, work functions were 0.25 to 1.0 eV too low, and Fe's mean surface energy matched measurement; other magnets' are untested."}, "notes": ["The slab was started in the crystal's magnetic order, and no other was tried at the face.", "The surface stress is rough: in our test on one face of a metal, it went from 0.8 to 1.9 N/m with the mesh and the thickness.", "The moments are sizes, for each element's outermost atoms, however deep those lie. Each is within a sphere whose radius is about 0.4 of its atom's shortest bond, so a change in that bond at the face changes the value by that alone.", "The cut leaves half of one plane on each side, and a face that ends in a whole plane can have very different values.", "The cut breaks 38.5 Ni–Ni (2.47 to 2.48 Å) and 33.0 Fe–Ni (2.47 to 2.49 Å) bonds per nm², for the two new faces together.", "The slab is bare and stoichiometric. A learned potential (PET-OMat) chose its cut and starting positions, from which r²SCAN relaxed it. A reconstruction may have been missed, and no other thickness was tried.", "The remaining notes are on the crystal's structure and ground state.", "r²SCAN puts the magnetic metals Cr, Fe and Co too low in energy beside many of their compounds, so one that has been made can seem unstable, most of all where that element is among its competing phases.", "r²SCAN can give a metal moments that are too large, or that the real one lacks, and can choose the wrong order."], "structure": {"cell": {"a": 5.539, "c": 3.514}, "sites": [["Fe", "2a", 0, 0, 0], ["Ni", "8h", 0.1985, 0.3991, 0]], "relaxed_in": "r²SCAN", "starting_structure": "a calculated one from the Alexandria database", "slab": {"atoms": 40, "thickness_A": 11.9, "surface_cell": {"a": 4.29, "b": 8.59, "gamma": 99.6}}}, "values": {"surface_energy_J_per_m2": 2.61, "work_function_eV": 4.19, "tensile_surface_stress_averaged_over_directions_N_per_m": 1.7, "outer_atoms_move_out_from_slab_middle_A": {"Fe": -0.18}, "moment_within_spheres_of_topmost_atoms_μB": {"Fe": 3.22, "Ni": 0.9}, "their_moment_within_spheres_in_the_crystal_μB": {"Fe": 3.09, "Ni": 0.77}}, "measured": ["Measured on Ni80Fe20 (Fm-3m): work function 5 eV."], "ground_state": {"method": "r²SCAN", "program": "dft", "energy_above_hull_meV_per_atom": 44, "magnetic_order": "ferromagnetic"}, "notes_on_the_results": {"notes": ["Another cut of this face gives 2.59 J/m², as the mean of its two sides."]}, "run_times": {"this_property": ["The learned potential PET-OMat, first guess at the structure, which DFT may not use (5 atoms): 8 s on 4 vCPUs (AMD EPYC).", "The learned potential PET-OMat, screening and relaxations of candidate slabs, 3 runs (at most 96 atoms): from 36 s (1 face) to 1.7 min (15 faces) on 16 vCPUs (AMD EPYC), summing to 2.9 min.", "r²SCAN relaxation in a fixed cell (30 atoms, 54 k-points, spin-polarised, cell with vacuum, 4 steps): 2.9 min on 16 vCPUs (Intel Xeon).", "r²SCAN relaxation in a fixed cell (20 atoms, 81 k-points, spin-polarised, cell with vacuum, 5 steps): 8 s on one H100 GPU.", "r²SCAN single point (30 atoms, 117 k-points, spin-polarised, cell with vacuum): 7 s on one H100 GPU.", "r²SCAN single point, 2 runs (5 atoms, spin-polarised): 2.0 min (3,718 k-points) and 5.6 min (3,861 k-points) on 4 vCPUs (Intel Xeon).", "r²SCAN single point (20 atoms, 169 k-points, spin-polarised, cell with vacuum): 2.5 min on 16 vCPUs (AMD EPYC).", "r²SCAN relaxation in a fixed cell, 2 runs (spin-polarised, cell with vacuum): 35 s (15 atoms, 121 k-points, 4 steps) and 3.8 min (40 atoms, 45 k-points, 5 steps) on 16 vCPUs (AMD EPYC).", "r²SCAN single point, 4 runs (spin-polarised): from 44 s (15 atoms, 256 k-points, cell with vacuum) to 3.9 min (40 atoms, 91 k-points, cell with vacuum) on 16 vCPUs (AMD EPYC), summing to 6.9 min.", "Together these used 5.8 vCPU-hours and 15 s of an H100.", "These runs were for 4 cuts of its faces together."]}}